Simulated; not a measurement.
{"formula": "NdHoH2Cl4", "space_group": "P-6m2", "property": "effective masses", "method": {"name": "r²SCAN+rVV10 without spin–orbit coupling or phonons, as the bare bands' conductivity masses, averaged over each edge's carriers at 300 K", "program": "Our DFT code and BoltzTraP2 26.3.1"}, "notes": ["A carrier's mass is the harmonic mean over directions.", "The distance to the next band is the least at one k-point, among the states within 0.1 eV of the edge.", "Real 4f levels, which are left out, can lie within the gap, and then take the place of a band edge.", "The remaining notes are on the crystal's structure and ground state.", "Nd and Ho are calculated as trivalent, with their 4f electrons held in the core, so those moments and levels are left out. Their PAW files are pslibrary's, regenerated with an added f projector that was set by agreement with VASP.", "The gap in r²SCAN+rVV10 is usually too narrow, but the 4f levels that are left out, above all Pr's and Tb's, can really lie inside a wide gap, and make the real one narrower still."], "caution": "Some of these results are doubtful; see the notes after them.", "structure": {"cell": {"a": 3.8, "c": 12.938}, "sites": [["Nd", "1a", 0, 0, 0], ["Ho", "1b", 0, 0, 0.5], ["H", "1c", "1/3", "2/3", 0], ["H", "1f", "2/3", "1/3", 0.5], ["Cl", "2h", "1/3", "2/3", 0.3679], ["Cl", "2i", "2/3", "1/3", 0.1408]], "relaxed_in": "r²SCAN+rVV10", "starting_structure": "a calculated one from the Open Quantum Materials Database"}, "values": {"electron_mass_mₑ": 3.6, "electron_masses_by_direction_mₑ": {"in the ab plane": 2.4, "along c": 49}, "electron_density_of_states_mass_mₑ": 6.8, "effective_density_of_conduction_states_at_300_K_per_cm3": 4.5e+20, "conduction_bottom_at": "A", "distance_to_the_next_conduction_band_eV": 0.0, "hole_mass_mₑ": 4.3, "hole_masses_by_direction_mₑ": {"in the ab plane": 3.5, "along c": 8.2}, "hole_density_of_states_mass_mₑ": 4.9, "effective_density_of_valence_states_at_300_K_per_cm3": 2.7e+20, "valence_top_at": "Γ", "distance_to_the_next_valence_band_eV": 0.38}, "ground_state": {"method": "r²SCAN+rVV10", "program": "our DFT code", "energy_above_hull_meV_per_atom": 14, "magnetic_order_without_4f_moments": "none"}, "notes_on_the_results": {"notes": ["The conduction band comes within 0.02 eV of its bottom at Γ too.", "Two bands meet at the conduction bottom, to within 5 meV."], "on_the_method": {"known_error": "We have no test on bands as narrow as its electrons' and holes', whose masses depend strongly on the functional, and whose real carriers often hop as small polarons."}}, "run_times": {"this_property": ["Our DFT code, r²SCAN+rVV10 single point with band energies, 2 runs (8 atoms, 72 k-points): 14 s (bands at 48 k-points) and 16 s (bands at 99 k-points) on 4 vCPUs (Intel Xeon).", "Our DFT code, r²SCAN+rVV10 single point with band energies, 2 runs (8 atoms, 72 k-points, bands at 320 k-points): 10 s each on 16 vCPUs (Intel Xeon).", "BoltzTraP2, band interpolation and Boltzmann transport (8 atoms, 6 bands, 123 irreducible k-points): 4 s on 4 vCPUs (AMD EPYC).", "Together these used 7.6 vCPU-minutes."]}}